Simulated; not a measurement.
{"formula": "Zr2MnZn", "space_group": "P4/mmm", "property": "magnetic moments under pressure", "method": {"name": "r²SCAN, from cells of slightly less and more volume with the shape and atoms relaxed, at 0 K", "program": "dft", "known_error": "In our tests of r²SCAN on three strongly magnetic metals, the net moment's fall with pressure was within 12% of the measured one in two of them, but three times too small in YFe₂, and in 29 crystals whose d ln m/d ln V was 1 or more, another meta-GGA found no magnetic order in half, and typically differed by a factor of two in the rest."}, "notes": ["The remaining notes are on the crystal's structure and ground state.", "r²SCAN can give a metal moments that are too large, or that the real one lacks, and can choose the wrong order."], "caution": "The crystal's structure or ground state is in some doubt; see the notes after the results.", "structure": {"cell": {"a": 3.273, "c": 6.95}, "sites": [["Zr", "2g", 0, 0, 0.2483], ["Mn", "1c", 0.5, 0.5, 0], ["Zn", "1d", 0.5, 0.5, 0.5]], "relaxed_in": "r²SCAN", "starting_structure": "a guess, made by putting other elements into a known structure and scaling its cell"}, "values": {"log_moment_slope_with_log_volume": 1.51, "hydrostatic_bulk_modulus_GPa": 92.5}, "ground_state": {"method": "r²SCAN", "program": "dft", "energy_above_hull_meV_per_atom": 72, "magnetic_order": "antiferromagnetic"}, "notes_on_the_results": {"notes": ["With 2% less and more volume (steps of 0.02 in ln V), and the shape and atoms relaxed, in the same magnetic order, the pressure changes by +1.91 and −1.78 GPa, which is a bulk modulus of 92.5 GPa. Each 1% of volume changes a by 0.27% and c by 0.45%.", "The integral of the spin density's size, which is 1.24 μB per atom, changes by −3.10% when squeezed and by +2.96% when stretched, so d ln m/d ln V is 1.51.", "The remaining notes are on the crystal's structure and ground state.", "Against the structure on which the magnetic orders were first compared, the lowest one's relaxation strains the crystal by up to 2.7%."]}, "run_times": {"this_property": ["r²SCAN relaxation in a fixed cell, 7 runs (8 atoms, 576 k-points, spin-polarised): from 9 s (1 step) to 17 s (3 steps) on 16 vCPUs (AMD EPYC), summing to 98 s."]}}